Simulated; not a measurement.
{"series": "Loss of acac from M(acac)(chd) as a radical, in the gas", "what_changes": "the central atom, M", "about": "These values are gathered from the members' own records, and the series may have further members that aren't given here. A pair of members is compared in the methods that have both. The methods disagree on it if two put it in opposite orders, each by more than any stated margin, and it's otherwise too close to tell if one is within that margin. Signs are counted likewise. A percentage is null where the mean size is within the margin. Agreement between methods doesn't show that they're right.", "quantities": [{"quantity": "the reaction's enthalpy at 298 K, in kJ/mol", "methods_and_checks": ["Single points, in Gaussian bases, on PBE0-D3(BJ) structures, with shared vibrational and spin–orbit terms. CCSD(T) is in a triple-zeta basis, with MP2's correction to quadruple zeta. A member may never have been made. The check that follows covers only the members that are marked as within it. On 30 measured transition metals' bond enthalpies (nearly all to F, Cl or methyl, and none of them to Zr or Hf), ωB97M-V is off by a mean of 18 kJ/mol (4.8%), and passes the marks that were set beforehand."], "members": [{"member": "Rh(acac)(chd)", "note": "ωB97M-V's reaction energy is 30 kJ/mol below CCSD(T)'s 474 (both electronic), so the main value is unsure. Its own record has more doubts.", "ωB97M-V": 429.6, "PBE0-D3(BJ)": 433.5, "r²SCAN-D4": 456.2, "ωB97M(2)": 467.4, "CCSD(T)": 459.1}, {"member": "Ir(acac)(chd)", "ωB97M-V": 500.3, "PBE0-D3(BJ)": 492.4, "r²SCAN-D4": 492.5, "ωB97M(2)": 516.2, "CCSD(T)": 496.1}], "agreement": {"margin": 4.0, "all methods": {"on_each_member's_sign": {"agree": 2, "disagree": 0}, "on_each_pair's_order": {"agree": 1, "disagree": 0}}, "PBE0-D3(BJ) against ωB97M-V": {"on_each_member's_sign": {"agree": 2, "disagree": 0}, "on_each_pair's_order": {"agree": 1, "disagree": 0}, "mean_difference": -2.0, "mean_absolute_difference_as_percent_of_the_mean_size": 1.3, "mean_absolute_difference_in_changes_between_members_as_percent_of_their_mean_size": 16.7}, "r²SCAN-D4 against ωB97M-V": {"on_each_member's_sign": {"agree": 2, "disagree": 0}, "on_each_pair's_order": {"agree": 1, "disagree": 0}, "mean_difference": 9.4, "mean_absolute_difference_as_percent_of_the_mean_size": 3.7, "mean_absolute_difference_in_changes_between_members_as_percent_of_their_mean_size": 48.7}, "ωB97M(2) against ωB97M-V": {"on_each_member's_sign": {"agree": 2, "disagree": 0}, "on_each_pair's_order": {"agree": 1, "disagree": 0}, "mean_difference": 26.8, "mean_absolute_difference_as_percent_of_the_mean_size": 5.8, "mean_absolute_difference_in_changes_between_members_as_percent_of_their_mean_size": 31.0}, "CCSD(T) against ωB97M-V": {"on_each_member's_sign": {"agree": 2, "disagree": 0}, "on_each_pair's_order": {"agree": 1, "disagree": 0}, "mean_difference": 12.7, "mean_absolute_difference_as_percent_of_the_mean_size": 3.6, "mean_absolute_difference_in_changes_between_members_as_percent_of_their_mean_size": 47.7}}}]}